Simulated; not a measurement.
{"step": "CH3CH2I* → CH2CH2I* + H*", "covered_by": "F*, 12 in the cell, or 11.6 a nm²", "face": "Ir(111)", "about": "Part of a network of reactions for the thermal atomic layer deposition of Ir on itself. The slab was cut from the crystal at rev-vdW-DF2's lattice (a = 3.859 Å), and is 11.1 Å thick, with its lowest 67% of atoms held. In rev-vdW-DF2's tests of this slab with Cl, CO and an adatom, a finer k-mesh than the energies' moved an energy of adsorption by up to 0.02 eV (1.0%), a wider cell (where the site was the same) by 0.05 eV (2.3%), and more held layers by 0.06 eV (2.9%), where the percentages are of those energies' mean size.", "method": "Plane-wave PAW DFT in our DFT code. rev-vdW-DF2 made the structures and vibrations, from starts that learned potentials proposed, and r²SCAN+rVV10, optB88-vdW and RPBE are single points on those structures. optB88-vdW is close kin to rev-vdW-DF2, so their agreement shows little. RPBE has no dispersion, so it binds large fragments too weakly, to the slab and to each other. A star marks what is adsorbed. Energies are electronic, with no zero-point energy unless they say so. PET-MAD ran with D3 dispersion. The slab is Ir96, with its lowest 64 atoms held, in a cell of 1.03 nm² by 30 Å, with a dipole correction. Its k-mesh is 2×2 shifted for structures and 3×3 shifted for energies, which are extrapolated from a Gaussian smearing of 0.2 eV. Each energy had a search for lower electronic states. rev-vdW-DF2's also tested for a magnet, and the other methods have spin only where it found one. In a bond or a structure the slab's atoms are marked (s) and the layer's (l), and z is from the slab's highest atom under the layer alone. Atoms count as bonded within 1.22 times the sum of their covalent radii plus 0.1 Å, and hollows of different stacking aren't told apart. Wavenumbers are with the slab held still, so by the reduced mass the stretch of a bond to one of its atoms is too low, by up to about half where that atom is much the lighter. The layer is held still too, so the stretch of a heavy atom's bond to one of its light atoms can be several times too low. The layer's copies are spectators, and whatever the equation names is added to them. Every structure has that same count, which stay whole on the slab but are arranged anew, and its energy is taken against the layer alone, as its own search arranged it, which needn't be the lowest way. What is added can squeeze the spectators into the rest of a small cell, which can cost more than on a wide face at this coverage. Only a metal atom that is added, bare or in a complex, may bond to spectators, and not if one of its ligands is their like. Any other bond to one counts as another species, and so as another step. Whether such a layer would form, or last at a process's temperature, isn't tested here. Each reactant and product is at its lowest found, in a cell of its own with the whole layer.", "the_layer_alone_in_rev-vdW-DF2": {"copies_by_their_bonds": {"F to 1 Ir": 12}}, "search": "The learned potential PET-MAD began 18 scans and 40 guesses with the bonds half made, tried tops in 112 further arrangements of the spectators, and refined the lowest. DFT tried 3 of its lowest paths, and a lower one may exist. Moves between sites, of the spectators too, are taken to be faster than the step.", "known_errors": ["Against 15 barriers of small molecules on Ru, Rh, Ir and NiAl, derived from measurements (three are those of functionals that match molecular beams, one of them RPBE), the mean absolute error was 0.41 eV (46% of the mean size) in rev-vdW-DF2, 0.50 (55%) in r²SCAN+rVV10, 0.35 (39%) in optB88-vdW and 0.16 (18%) in RPBE. On average rev-vdW-DF2 put the 7 from the gas 0.56 eV (77%) too low, the 5 splittings on the surface 0.29 eV (31%) too low and the 3 recombinations 0.28 eV (22%) too high. In rev-vdW-DF2, 29 differences between them of over 0.2 eV (0.87 on average) were 58% off, and 86% had the right sign. So rev-vdW-DF2 missed our pass mark (0.2 eV and 25%, with differences under 50% off and 85% right in sign). RPBE met it. Trends between faces are barely tested. No measured case had a halogen, a precursor or a large ligand, or was on Mo or a silicide.", "That check is of clean faces. Among spectators only two values were checked, water's binding among O on Ru and CO's barrier to burning among O on Rh (with 0.44 of a layer, against the measured 0.5), and the mean absolute error was 0.18 eV (20% of the mean size) in rev-vdW-DF2, 0.33 (37%) in r²SCAN+rVV10, 0.18 (21%) in optB88-vdW and 0.27 (30%) in RPBE. These are too few for a pass.", "A lower arrangement may exist. A fragment that is no step's reactant has seldom had such a start.", "Of 161 random states and tops on covered faces, a search twice as long from another seed found one lower by over 0.1 eV for 29 (18%), by 1.12 eV at most, and only a higher one for 25. It found one for 1 of the 2 that had none.", "In 14 random cases with no spin in the narrower cells, VASP's r²SCAN+rVV10 gave the saddles' heights over their two ends within 0.008 eV of this program's on average (1.0% of their mean size), and 0.04 eV at worst."], "outcome": "The top is a saddle that was converged on DFT's forces, with a negative curvature along its mode. DFT relaxations from its two sides gave the structures before and after it. Those could stop at 0.05 eV/Å, so either may be a shelf and no true minimum.", "top_above_the_reactants_eV": {"covered": {"rev-vdW-DF2": 0.97, "r²SCAN+rVV10": 0.94, "optB88-vdW": 1.07, "RPBE": 1.55, "range": "0.61 eV, 54% of their mean size (0.13 eV without RPBE)"}, "clean": {"rev-vdW-DF2": 0.22, "r²SCAN+rVV10": 0.23, "optB88-vdW": 0.24, "RPBE": 0.29}}, "top_above_the_free_molecule_eV": {"covered": {"rev-vdW-DF2": -1.41, "r²SCAN+rVV10": -1.79, "optB88-vdW": -1.39, "RPBE": 0.42, "range": "2.21 eV, 176% of their mean size (0.40 eV without RPBE)", "signs": "differ, but only by RPBE's"}, "clean": {"rev-vdW-DF2": -0.96, "r²SCAN+rVV10": -1.19, "optB88-vdW": -0.9, "RPBE": 0.14}}, "top_above_the_products_eV": {"covered": {"rev-vdW-DF2": 0.98, "r²SCAN+rVV10": 1.05, "optB88-vdW": 0.99, "RPBE": 0.87, "range": "0.18 eV, 19% of their mean size (0.07 eV without RPBE)"}, "clean": {"rev-vdW-DF2": 0.36, "r²SCAN+rVV10": 0.48, "optB88-vdW": 0.38, "RPBE": 0.18}}, "reaction_energy_eV": {"covered": {"rev-vdW-DF2": -0.01, "r²SCAN+rVV10": -0.12, "optB88-vdW": 0.09, "RPBE": 0.68, "range": "0.80 eV, 356% of their mean size (0.21 eV without RPBE)", "signs": "differ"}, "clean": {"rev-vdW-DF2": -0.15, "r²SCAN+rVV10": -0.26, "optB88-vdW": -0.14, "RPBE": 0.1}}, "rise_of_the_top_from_the_clean_face_eV": {"rev-vdW-DF2": -0.46, "r²SCAN+rVV10": -0.6, "optB88-vdW": -0.49, "RPBE": 0.28, "range": "0.88 eV, 192% of their mean size (0.14 eV without RPBE)", "signs": "differ, but only by RPBE's"}, "rates": {"about": "By transition-state theory, at kT/h over the highest in free energy of the top and the two sides, with no tunnelling, diffusion or count of equivalent paths. Where two fragments meet, a constant is per site, and is to be multiplied by both coverages. The adsorbate's atoms vibrate harmonically on a rigid slab, with imaginary modes and those under 50 cm⁻¹ raised to that, which understates the entropy of what is loosely bound. They leave out the layer's own vibrations and the entropy of its arrangements.", "°C": [200, 300, 400], "forward": {"rev-vdW-DF2_zero_point_change_to_the_top_eV": -0.14, "rev-vdW-DF2_prefactor_over_the_top_at_300_°C_per_s": "2.4e+11", "log10_rate_constant_per_s": {"rev-vdW-DF2": [2.5, 4.1, 5.2], "r²SCAN+rVV10": [2.9, 4.3, 5.4], "optB88-vdW": [1.4, 3.2, 4.4], "RPBE": [-3.7, -1.1, 0.8], "range": [6.6, 5.4, 4.6], "range_without_RPBE": [1.5, 1.1, 1.0]}}, "backward": {"rev-vdW-DF2_zero_point_change_to_the_top_eV": -0.04, "rev-vdW-DF2_prefactor_over_the_top_at_300_°C_per_s": "5.6e+12", "log10_rate_constant_per_s": {"rev-vdW-DF2": [2.7, 4.5, 5.8], "r²SCAN+rVV10": [1.9, 3.8, 5.2], "optB88-vdW": [2.7, 4.4, 5.7], "RPBE": [3.9, 5.5, 6.6], "range": [2.0, 1.7, 1.4], "range_without_RPBE": [0.8, 0.7, 0.6]}}, "from_the_gas": {"about": "Of an ideal gas that is trapped at every collision, and then either leaves or takes this step, on 15 sites a nm². It assumes a free way to where the path begins, which may be a ready hole in the layer, so the real chance may be orders of magnitude lower.", "collisions_per_site_and_s_at_10_Pa": [6500.0, 5900.0, 5400.0], "log10_chance_per_collision_if_the_way_in_is_free": {"rev-vdW-DF2": [0.0, 0.0, 0.0], "r²SCAN+rVV10": [0.0, 0.0, 0.0], "optB88-vdW": [0.0, 0.0, 0.0], "RPBE": [-8.8, -8.1, -7.5], "range": [8.8, 8.1, 7.5], "range_without_RPBE": [0.0, 0.0, 0.0]}}}, "in_rev-vdW-DF2": {"apart": {"CH3CH2I*": "I to 2 Ir", "CH2CH2I*": "C to 1 Ir; I to 2 Ir", "H*": "H to 1 Ir"}, "along_the_path": {"before": {"eV_against_the_top_on_the_structures_mesh": -0.94, "parting_C1–H2_Å": 1.1, "bonded": "I to 2 Ir"}, "top": {"eV_against_the_top_on_the_structures_mesh": 0.0, "parting_C1–H2_Å": 1.57, "bonded": "C to 1 Ir; H to 2 Ir; I to 1 Ir"}, "after": {"eV_against_the_top_on_the_structures_mesh": -0.31, "parting_C1–H2_Å": 2.58, "bonded": "C to 1 Ir; H to 2 Ir; I to 1 Ir"}}, "at_the_top": {"bonds_to_the_slab_Å": {"C1–Ir(s)": [2.28], "H2–Ir(s)": [1.7, 1.96], "I8–Ir(s)": [2.64]}, "own_bonds_Å": {"C1–H3": 1.1, "C1–H4": 1.1, "C1–C5": 1.5, "C5–H6": 1.1, "C5–H7": 1.1, "C5–I8": 2.16}, "bader_charge_e": 0.82, "bader_charges_e": {"C1": -0.16, "H2": 0.05, "H3": 0.13, "H4": 0.16, "C5": -0.17, "H6": 0.08, "H7": 0.08, "I8": 0.64}, "work_function_eV": {"the_layer_alone": 8.29, "with_it": 6.61}, "wavenumbers_cm-1": "767i 80 99 121 131 226 318 392 483 505 755 778 1010 1020 1099 1154 1199 1350 1384 1611 2927 2935 2996 3019", "to_the_nearest_spectators_Å": ["H3–F(l) 2.00", "H4–F(l) 2.09", "I8–F(l) 2.72"], "structure_Å": "C1 0.00 0.00 2.39; H2 -0.48 0.98 1.27; H3 -0.99 0.32 2.77; H4 0.04 -1.09 2.52; C5 1.09 0.76 3.07; H6 1.21 1.81 2.77; H7 0.99 0.71 4.17; I8 3.00 -0.18 2.68; Ir(s) 0.11 -0.13 0.12; Ir(s) -1.23 2.19 -0.08; Ir(s) 2.83 -0.15 0.05; F(l) -2.71 -0.18 1.89; F(l) -1.29 -2.58 1.90; F(l) 5.60 -0.18 1.90"}}, "doubts": ["The barrier to getting through the layer from the gas has no estimate here, and may be what limits this step."], "run_times": ["a search for a fragment's layers with the learned potential PET-MAD (118 atoms): 2,085 s on 16 vCPUs (AMD EPYC).", "anneals by molecular dynamics, and relaxations with a learned potential, and not DFT (108 atoms): 127 s on one shared H100.", "relaxations with a learned potential, and not DFT (108 atoms): 1 s on one shared H100.", "rev-vdW-DF2 relaxation of a slab in our DFT code, 4 runs (108 atoms): 71 to 156 s each on 16 vCPUs (AMD EPYC).", "rev-vdW-DF2 single point on a slab in our DFT code, with a search for lower electronic states, 4 runs (108 to 116 atoms): 86 to 1,017 s each on 16 vCPUs (AMD EPYC, Intel Xeon).", "a search for a fragment's poses with the learned potential PET-MAD (104 atoms): 431 s on 16 vCPUs (AMD EPYC).", "a search for a step's saddles with the learned potential PET-MAD, 2 runs (104 to 116 atoms): 778 to 1,679 s each on 16 vCPUs (AMD EPYC).", "a search for a fragment's poses among spectators with the learned potential PET-MAD (116 atoms): 529 s on 16 vCPUs (AMD EPYC).", "rev-vdW-DF2 search for a saddle and its ends in our DFT code, with the learned potential PET-MAD choosing the steps (116 atoms): 2,989 s on 16 vCPUs (Intel Xeon).", "r²SCAN+rVV10 single point on a slab in our DFT code, with a search for lower electronic states, 2 runs (108 to 116 atoms): 314 to 534 s each on 16 vCPUs (AMD EPYC, Intel Xeon).", "optB88-vdW single point on a slab in our DFT code, with a search for lower electronic states, 2 runs (108 to 116 atoms): 103 to 152 s each on 16 vCPUs (AMD EPYC).", "RPBE single point on a slab in our DFT code, with a search for lower electronic states, 2 runs (108 to 116 atoms): 83 to 108 s each on 16 vCPUs (AMD EPYC).", "rev-vdW-DF2 force constants of an adsorbate by finite differences in our DFT code, 2 runs (116 atoms): 652 to 811 s each on 16 vCPUs (AMD EPYC)."]}